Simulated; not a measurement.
{"formula": "LiTaO3", "space_group": "R3c", "property": "relaxed structure and ground state", "method": {"name": "AM05", "program": "VASP 6.6.1", "in_general": "The crystal is relaxed with density functional theory in VASP, a plane-wave PAW code, using AM05, a GGA functional, with spin. DFT starts from a learned potential's guess (PET-MAD or PET-OMat) where that lies near the starting structure, and from the starting structure too where the guess goes far. A few collinear magnetic orders are tried wherever a moment survives, and the relaxation keeps the starting symmetry unless such an order lowers it. All this is at 0 K, for perfectly ordered crystals, without zero-point energy, spin–orbit coupling, a Hubbard U or long-range dispersion forces. VASP gives the energies, forces and stresses, and our own optimiser moves the atoms and the cell, with the stress corrected for the finite cutoff."}, "values": {"volume_Å3_per_atom": 10.59, "density_g_per_cm3": 7.4, "band_gap_eV": 3.78, "least_direct_gap_eV": 3.81, "magnetic_order": "none"}, "structure": {"cell": {"a": 5.155, "c": 13.798}, "sites": [["Li", "6a", 0, 0, 0], ["Ta", "6a", 0, 0, 0.2168], ["O", "18b", 0.0503, 0.3434, 0.2863]], "relaxed_in": "AM05", "starting_structure": "a measured one from the Crystallography Open Database", "before_relaxation": {"space_group": "R3c", "cell": {"a": 5.154, "c": 13.783}, "sites": [["Li", "6a", 0, 0, 0], ["Ta", "6a", 0, 0, 0.2201], ["O", "18b", 0.0495, 0.3434, 0.289]]}}, "measured": ["Measured at 293 K: a = 5.154 Å and c = 13.783 Å (Hsu et al., Acta Crystallographica B, 1997; COD 2101846). The relaxed volume is 0.1% larger. In the measured cell, the relaxed fractional coordinates put every atom within 0.04 Å of its measured place."], "notes_on_the_results": {"notes": ["Relaxed LiTaO₃: space group R3c, 10 atoms in the primitive cell, 10.59 Å³ per atom, 7.40 g/cm³", "Neighbours: Li has 6 O (3 at 2.06 and 3 at 2.28 Å) [LiO₆ octahedron, uneven bonds, angles 73 to 111°]. Ta has 6 O (3 at 1.91 and 3 at 2.07 Å) [TaO₆ octahedron, angles 82 to 97°]. O has 2 Ta at 1.91 and 2.07 Å and 2 Li at 2.06 and 2.28 Å. The shortest Li–Ta distance is 2.99 Å, Li–Li 3.76 Å and Ta–Ta 3.76 Å.", "Elemental O couldn't be calculated in AM05, so there is no formation energy.", "Magnetism: no moments survive from a start with parallel spins.", "Band gap (AM05): 3.78 eV, indirect, from a point near k = (0, 0.04, 0.48) to Γ. At their nearest, the two edges' k-points lie 0.22 Å⁻¹ apart. The least direct gap is 3.81 eV, at Γ. Here k is in the reciprocal axes of the conventional cell."]}, "run_times": {"this_calculation": ["VASP, AM05 single point, 2 runs (10 atoms): 30 s (4×4×4 k-mesh, spin-polarised, light settings) and 96 s (6×6×6 k-mesh) on 16 vCPUs.", "The learned potential PET-OMat, finite-difference Hessian to precondition DFT's relaxation (10 atoms): 15 s on 4 vCPUs (Intel Xeon).", "VASP, AM05 relaxation (10 atoms, 4×4×4 k-mesh, 3 steps): 62 s on 16 vCPUs (Intel Xeon).", "VASP, AM05 single point with band energies (10 atoms, 108 k-points, bands at 92 k-points): 1.7 min on 16 vCPUs (Intel Xeon).", "Together these used 79 vCPU-minutes."]}}